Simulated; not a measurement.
{"formula": "K3ScU2Se6", "space_group": "C2/m", "property": "Bader charges", "method": {"name": "r²SCAN+rVV10, with Bader's analysis of the density", "program": "our DFT code", "known_error": "In our tests on over 100 crystals, our DFT code's and VASP's mean charges of an element differed by 0.01 e in the median, and by about 0.3 e at most, in perchlorates, where our DFT code's match a calculation with all the electrons."}, "notes": ["A Bader charge is not an oxidation state: in a salt it's usually smaller, and in an alloy it also counts how the atoms share the space.", "Our own script averages the atoms' charges, and gives any maximum of the density on a bond between two like atoms of a non-metal or metalloid to those atoms.", "The values leave out spin–orbit coupling.", "The remaining notes are on the crystal's structure and ground state.", "A partly filled 5f shell has several states in r²SCAN, and a calculation can end in one that is up to 0.1 eV per atom above the lowest, with another gap and another ranking of the magnetic orders.", "The ground state's moments on uranium are the spins alone, without the orbital moments that spin–orbit coupling brings. The real moments on uranium, and their order, may be quite different, or they may vanish.", "r²SCAN puts the filled 5f levels of uranium too high and the empty ones too low, so the real gap may be much wider than r²SCAN's.", "With spin–orbit coupling a gap in r²SCAN+rVV10 is usually too narrow, so it needn't be nearer the real one than the gap without.", "r²SCAN+rVV10 can choose the wrong magnetic order, or give one to a crystal that really has none."], "caution": "The crystal's structure or ground state is in some doubt; see the notes after the results.", "values": {"mean_charges_e": {"K": 0.79, "Sc": 1.8, "U": 1.84, "Se": -1.31}, "mean_basin_volumes_Å3": {"K": 21.3, "Sc": 11.5, "U": 22.6, "Se": 37.6}}, "structure": {"cell": {"a": 7.264, "b": 12.597, "c": 7.946, "beta": 107.81}, "sites": [["K", "2a", 0, 0, 0], ["K", "4g", 0, 0.3303, 0], ["Sc", "2d", 0, 0.5, 0.5], ["U", "4h", 0, 0.1665, 0.5], ["Se", "4i", 0.254, 0, 0.7082], ["Se", "8j", 0.2272, 0.3421, 0.7076]], "relaxed_in": "r²SCAN+rVV10", "starting_structure": "a calculated one from the Alexandria database"}, "ground_state": {"method": "r²SCAN+rVV10", "program": "our DFT code", "energy_above_hull_meV_per_atom": 11, "magnetic_order": "ferromagnetic", "kind_of_order_is_decided_in_this_method": false}, "notes_on_the_results": {"notes": ["The remaining notes are on the crystal's structure and ground state.", "The magnetic order is undecided, since an order that lay near or below parallel spins in rougher runs has no final run on this structure."]}, "run_times": {"this_property": ["Our DFT code, r²SCAN+rVV10 single point with Bader charges, with its SCF unconverged (24 atoms, 144 k-points, spin-polarised): 34 min on 16 vCPUs (Intel Xeon).", "Our DFT code, r²SCAN+rVV10 single point with Bader charges (24 atoms, 144 k-points, spin-polarised): 39 min on 32 vCPUs (Intel Xeon).", "Together these used 30 vCPU-hours."]}}